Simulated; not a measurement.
{"property": "formation energy and charge levels of a defect in a 2D semiconductor or insulator", "host": "monolayer SnS₂ (1T)", "formula": "SnS2", "defect": "F on a site of S beside a vacancy on a site of S in the same plane of atoms", "symbol": "F_S–v_S", "series": ["Atoms on a site of S, beside a vacancy on a site of S in the same plane of atoms, in monolayer SnS₂, with what is put in changing", "Monolayers with F on the site of an anion beside a vacancy on the site of an anion in the same plane of atoms, with the host changing"], "method": "Plane-wave PAW DFT in our DFT code, on a free-standing monolayer that repeats only in its plane, with no symmetry and no vibrations. r²SCAN+rVV10 made 66 rough relaxations in a cell of 36 sites at one k-point, from different sites, remade bonds, random moves and net spins, and from the lowest neutral shapes among 120 relaxations in a learned potential. The search had no starts from the learned potential PET-MAD. In 3,051 other cases its starts gave a neutral form over 0.1 eV (4% of a typical gap) below the other first starts' in 1.0%, and such a form of another defect in 2.4%. That test covered only neutral states. r²SCAN+rVV10 relaxed the lowest few at each charge in the main cell of 108 sites at Γ, and HSE06, which has no dispersion here, relaxed the lowest few of those, and each charge's shape at the next. r²SCAN+rVV10 also tried HSE06's lowest. rev-vdW-DF2 relaxed only r²SCAN+rVV10's lowest, or failing that HSE06's. Each of these three functionals has its own lattice, which is held. Forces were brought under 0.025 eV/Å. The charges from −2 to +2 were tried. The screened hybrid is a single point on HSE06's structure. It is r²SCAN with a share of exact exchange that follows the sheet's calculated screening, from 13% at short range to 100% at long range. Spin–orbit coupling is only in the values that name it, which are single points with any moment along the normal. Each listed charge's lowest state in the main cell was tested by our DFT code's search for lower electronic states. A charged cell is corrected to a lone defect by our own form of the dielectric-slab correction (after Komsa and others, Phys. Rev. X 4, 031044), with r²SCAN+rVV10's static polarisabilities and the far atoms' potentials. The large cell has 192 sites.", "lab_check_and_known_error": "This kind missed its lab check for levels, sites and ionisation energies, and passed it for the type of doping. The levels were measured by tunnelling in Mo and W dichalcogenides on substrates, while these sheets are free, and are themselves uncertain by 0.1 to 0.35 eV. With spin–orbit shifts added, HSE06's one-electron levels missed 21 measured depths by 0.30 eV on average (14% of the gap, against a mark of 10%), mostly by being shallower, and ordered 87% of clearly different pairs rightly. Its charge transition levels missed 12 by 0.29 eV (15%), the screened hybrid's by 0.27 (14%), and both ordered only 55% rightly. HSE06 had the measured type of doping in 24 of 26 cases, and the site, shape or spin in 10 of 14, some of them measured on thicker crystals, and two hosts' ionisation energies missed by 3% on average. Before doubtful measurements were set aside those were 25 of 29, 10 of 15 and, for three hosts, 6%. No formation energy was checked against a measurement. In r²SCAN+rVV10, and mostly in Mo and W dichalcogenides, a cell about twice as large moved formation energies and levels by 0.02 eV on average (under 1% of the mean energy or gap), though a shallow carrier's can move by 0.2. In that functional VASP repeated 49 formation energies to 0.02 eV on average (0.7% of their mean size), and 99 levels to under 0.01 eV (0.3% of the gap). In 59 cases from across this kind, a search with three times the starts found an HSE06 state that was over 0.1 eV lower (4% of a typical gap) at 10 of 195 charges, by up to 0.85 eV, though at none in a Mo or W dichalcogenide.", "definitions": "A defect counts as named while its guests stay near their sites and no other atom leaves its own by most of a bond. Other defects of the same atoms, such as swaps, weren't searched in full. Charge transition levels are thermodynamic, between the lowest shapes and spins found at each charge, and include the weakly screened energy of charging a sheet in vacuum. Of the band gaps, only the screened hybrid's and G₀W₀'s have that energy too, so a level just beyond another method's edge (a negative depth) can be inside a free sheet's gap. The screened hybrid's depths can be a few tenths of an eV too large, as its gap is mostly wider than G₀W₀'s and lacks spin–orbit coupling. A substrate or a dielectric would narrow the gap, and make donors and acceptors shallower. A carrier spreads over the cell if its mean weight on the outer half of the atoms is over 60% of that on all. A charge that is only such a carrier isn't counted, and a method that doesn't hold a charge has no value for its levels. A defect that is positive at mid-gap acts as a donor, and one that is negative as an acceptor, while a neutral one may still be a deep trap. There two charges are given where a level lies within 0.1 eV, and a neutral defect's spread carrier counts as given up. The screening length is 2π times the in-plane polarisability. One-electron levels are Kohn–Sham eigenvalues above that method's valence band, aligned by the far atoms with no charge correction. They're among the ten bands on either side of the last filled one, less those that spread over the cell. Without spin or spin–orbit coupling each holds two electrons. HSE06's solid reservoirs have r²SCAN+rVV10's cells, which are scaled to its own minimum unless they hold layers, chains or molecules. In a limit that is rich in one of the host's elements, the monolayer sets the other's, and no further compound is considered. A method in which the monolayer is unstable against its elements has no such limits. Heights count from the bent sheet, and nearest atoms are in Å from the defect's middle, with z along the normal. Moments are Hirshfeld's. A small v is a vacancy.", "notes": ["At the charge -2, r²SCAN+rVV10 didn't hold a further electron at the defect.", "The charge +3 wasn't tried, and may be stable too.", "In HSE06 the charge +2 is stable over less than 0.15 eV, which is within the method's error."], "host_values": {"lattice_constants_Å": {"HSE06": [3.66], "r²SCAN+rVV10": [3.655], "rev-vdW-DF2": [3.683]}, "bonds_in_HSE06_Å": {"Sn–S": [2.56]}, "band_gap_eV": {"HSE06": 2.52, "screened hybrid": 3.58, "r²SCAN+rVV10": 1.95, "rev-vdW-DF2": 1.48, "r²SCAN+rVV10 with spin–orbit coupling": 1.96, "G₀W₀ from r²SCAN, on HSE06's structure": 3.38}, "valence_band_from_the_vacuum_eV": {"HSE06": -7.44, "screened hybrid": -8.03, "r²SCAN+rVV10": -7.11, "rev-vdW-DF2": -6.95, "r²SCAN+rVV10 with spin–orbit coupling": -7.11}, "static_screening_length_in_r²SCAN+rVV10_Å": 46.2, "carriers_trapped_by_the_perfect_sheet": {"about": "In the same cells and methods, the sheet with no defect was searched for a pair of holes or of electrons that traps itself, from joined atoms and broken bonds, and in HSE06 for a single carrier, from a few distortions. A positive depth means that they are lower trapped than in the band, and a negative one that the state is metastable. No barrier to trapping was calculated, and none of this was checked against a measurement.", "states": [{"carriers": "two holes", "structure_in_HSE06": "Of the host's atoms, these have drawn together: S–S from 3.66 to 2.11 Å. Of the host's atoms, these have drawn apart: S–Sn from 2.56 to 3.73 Å and S–Sn from 2.56 to 3.74 Å. The sheet bends by 0.2 Å across the cell.", "transition": "(+2/0)", "above_the_valence_band_eV": {"HSE06": 0.08, "screened hybrid": 0.51, "r²SCAN+rVV10": -0.37}}]}, "formation_energy_eV_per_formula_unit": {"HSE06": -1.36, "r²SCAN+rVV10": -1.38, "rev-vdW-DF2": -1.11}}, "formation_energy_when_neutral_eV": {"caution": "Some of these results are doubtful; see the notes after them.", "from F₂ gas and α-S": {"HSE06": -0.5, "r²SCAN+rVV10": -0.51, "rev-vdW-DF2": -1.04, "r²SCAN+rVV10 in the large cell": -0.48}, "on the two limits": "They are lower bounds, since a guest's own compounds with the host's elements may form first, which can raise them by several eV.", "Sn-rich, with F from F₂ gas": {"HSE06": -1.86, "r²SCAN+rVV10": -1.89, "rev-vdW-DF2": -2.15}, "S-rich, with F from F₂ gas": {"HSE06": -0.5, "r²SCAN+rVV10": -0.51, "rev-vdW-DF2": -1.04}, "notes_on_the_results": {"caution": ["In rev-vdW-DF2 a carrier spreads over the cell, unlike in HSE06."]}}, "energy_to_part_it_into_its_two_neutral_defects_eV": {"HSE06": 0.68, "r²SCAN+rVV10": 0.59, "rev-vdW-DF2": 0.42}, "charge_with_the_Fermi_level_at_mid_gap": {"HSE06": "+1", "screened hybrid": "+1", "r²SCAN+rVV10": "+1", "rev-vdW-DF2": "+1"}, "charges_stable_within_the_gap": {"HSE06": [2, 1, 0, -1], "screened hybrid": [2, 1, 0, -1]}, "charge_transition_levels": [{"transition": "(+2/+1)", "from_the_vacuum_eV": {"HSE06": -7.17, "screened hybrid": -7.21, "r²SCAN+rVV10": -7.16, "rev-vdW-DF2": -7.31, "r²SCAN+rVV10 with spin–orbit coupling": -7.16, "r²SCAN+rVV10 in the large cell": -7.17}, "above_the_valence_band_eV": {"HSE06": 0.27, "screened hybrid": 0.81, "r²SCAN+rVV10": -0.05, "rev-vdW-DF2": -0.36, "r²SCAN+rVV10 with spin–orbit coupling": -0.05, "r²SCAN+rVV10 in the large cell": -0.06}, "below_the_conduction_band_eV": {"HSE06": 2.25, "screened hybrid": 2.77, "r²SCAN+rVV10": 2.0, "rev-vdW-DF2": 1.85, "r²SCAN+rVV10 with spin–orbit coupling": 2.0, "r²SCAN+rVV10 in the large cell": 2.01}, "notes_on_the_results": {"caution": ["In HSE06 the perfect sheet's own level for trapped holes is deeper than this one or within 0.2 eV of it, so in this step the defect holds them little better, if at all."]}}, {"transition": "(+1/0)", "caution": "Some of these results are doubtful; see the notes after them.", "from_the_vacuum_eV": {"HSE06": -5.51, "screened hybrid": -5.61, "r²SCAN+rVV10": -5.62, "rev-vdW-DF2": -5.8, "r²SCAN+rVV10 with spin–orbit coupling": -5.62, "r²SCAN+rVV10 in the large cell": -5.61}, "above_the_valence_band_eV": {"HSE06": 1.93, "screened hybrid": 2.41, "r²SCAN+rVV10": 1.49, "rev-vdW-DF2": 1.14, "r²SCAN+rVV10 with spin–orbit coupling": 1.5, "r²SCAN+rVV10 in the large cell": 1.51}, "below_the_conduction_band_eV": {"HSE06": 0.59, "screened hybrid": 1.17, "r²SCAN+rVV10": 0.46, "rev-vdW-DF2": 0.34, "r²SCAN+rVV10 with spin–orbit coupling": 0.46, "r²SCAN+rVV10 in the large cell": 0.45}, "notes_on_the_results": {"caution": ["In rev-vdW-DF2 a carrier spreads over the cell, unlike in HSE06."]}}, {"transition": "(0/-1)", "caution": "Some of these results are doubtful; see the notes after them.", "from_the_vacuum_eV": {"HSE06": -5.23, "screened hybrid": -5.24, "r²SCAN+rVV10": -5.2, "rev-vdW-DF2": -5.39, "r²SCAN+rVV10 with spin–orbit coupling": -5.2, "r²SCAN+rVV10 in the large cell": -5.17}, "above_the_valence_band_eV": {"HSE06": 2.21, "screened hybrid": 2.79, "r²SCAN+rVV10": 1.91, "rev-vdW-DF2": 1.56, "r²SCAN+rVV10 with spin–orbit coupling": 1.91, "r²SCAN+rVV10 in the large cell": 1.94}, "below_the_conduction_band_eV": {"HSE06": 0.31, "screened hybrid": 0.8, "r²SCAN+rVV10": 0.04, "rev-vdW-DF2": -0.07, "r²SCAN+rVV10 with spin–orbit coupling": 0.04, "r²SCAN+rVV10 in the large cell": 0.01}, "notes_on_the_results": {"caution": ["In rev-vdW-DF2 a carrier spreads over the cell, unlike in HSE06."]}}], "agreement_of_the_methods": "HSE06, r²SCAN+rVV10 and rev-vdW-DF2 agree on the sign of the formation energy from the elements, and span 0.54 eV, or 52% of the largest. HSE06, screened hybrid, r²SCAN+rVV10 and rev-vdW-DF2 agree on its charge at mid-gap. From the vacuum, the 4 functionals' (+2/+1) levels span 0.15 eV, or 6% of HSE06's gap. From the vacuum, the 4 functionals' (+1/0) levels span 0.29 eV, or 11% of HSE06's gap. From the vacuum, the 4 functionals' (0/-1) levels span 0.19 eV, or 8% of HSE06's gap.", "states": [{"charge": 2, "method": "HSE06", "net_spin_μB": 1, "structure": "One F lies 0.55 Å inwards and 0.33 Å sideways from a site of S, with 2 Sn at 2.25 Å. From it, that site's other neighbours are 1 Sn at 2.67 Å. A site of S is empty, and around it Sn–Sn is 3.84, 3.91 and 4.15 Å, against 3.66 Å in the perfect sheet. The two sites are 3.66 Å apart, in one plane of atoms. The sheet bends by 0.2 Å across the cell.", "largest_moments_μB": ["Sn 0.36", "S 0.23", "S 0.22", "S 0.08"], "Bader_charges_e": ["F -0.81"], "one_electron_levels_in_the_gap_eV": {"HSE06": ["0.68: up, filled, 60% on S, 37% on Sn", "2.04: down, empty, 59% on S, 38% on Sn"], "r²SCAN+rVV10 with spin–orbit coupling": ["0.55: filled", "1.44: empty"]}, "charge_correction_eV": 2.37, "nearest_atoms": ["F 1.06 -1.66 0.78", "Sn 2.68 -0.48 -0.24", "Sn 0.82 -3.68 -0.19", "Sn -1.15 -0.46 -0.12", "Sn 1.01 2.79 -0.39", "Sn -3.14 2.81 -0.38", "S 2.63 -2.59 -1.61", "S -1.05 -2.53 -1.49", "S 0.79 0.58 -1.59", "S 4.36 -1.50 1.33", "S 2.58 -4.61 1.35", "S -0.97 -4.58 1.38", "S 0.77 4.67 1.28", "S 2.49 1.58 1.25", "S -2.89 4.70 1.28", "S -1.06 3.65 -1.54", "S -4.65 1.71 1.31", "S -2.93 -1.50 1.45", "S -2.94 0.61 -1.56"]}, {"charge": 1, "method": "HSE06", "net_spin_μB": 0, "structure": "One F lies 0.51 Å inwards and 0.52 Å sideways from a site of S, with 2 Sn at 2.22 and 2.24 Å. From it, that site's other neighbours are 1 Sn at 2.73 Å. A site of S is empty, and around it Sn–Sn is 3.83, 3.85 and 4.16 Å, against 3.66 Å in the perfect sheet. The two sites are 3.66 Å apart, in one plane of atoms. The sheet bends by 0.3 Å across the cell.", "Bader_charges_e": ["F -0.81"], "one_electron_levels_in_the_gap_eV": {"HSE06": ["0.50: filled, 66% on S, 32% on Sn"], "r²SCAN+rVV10 with spin–orbit coupling": ["0.47 (×2): filled"]}, "charge_correction_eV": 0.6, "nearest_atoms": ["F 1.16 -1.67 0.91", "Sn -1.17 -0.31 0.56", "Sn 0.71 -3.62 -0.07", "Sn 2.58 -0.44 -0.31", "Sn -3.24 2.80 -0.30", "S 2.51 -2.61 -1.61", "Sn 0.92 2.75 -0.50", "S -1.16 -2.33 -1.09", "S 4.29 -1.46 1.27", "S 2.52 -4.60 1.38", "S 0.70 0.57 -1.60", "S -2.95 0.57 -1.25", "S 0.68 4.65 1.20", "S -2.96 4.72 1.29", "S -1.05 -4.61 1.55", "S 2.46 1.63 1.20", "S -1.19 3.67 -1.57", "S -4.81 1.77 1.45", "S -3.22 -1.57 1.75", "Sn 4.36 -3.61 -0.12"]}, {"charge": 0, "method": "HSE06", "net_spin_μB": 1, "structure": "One F lies 0.52 Å inwards and 0.51 Å sideways from a site of S, with 2 Sn at 2.22 Å. From it, that site's other neighbours are 1 Sn at 2.81 Å. A site of S is empty, and around it Sn–Sn is 3.49, 3.85 and 4.00 Å, against 3.66 Å in the perfect sheet. The two sites are 3.66 Å apart, in one plane of atoms. The sheet bends by 0.3 Å across the cell.", "largest_moments_μB": ["Sn 0.31", "S 0.16", "S 0.14", "S 0.13", "S 0.10"], "Bader_charges_e": ["F -0.81"], "one_electron_levels_in_the_gap_eV": {"HSE06": ["0.61: up, filled, 65% on S, 33% on Sn", "1.52: up, filled, 62% on S, 38% on Sn", "0.66: down, filled, 64% on S, 34% on Sn"], "r²SCAN+rVV10 with spin–orbit coupling": ["0.58: filled", "0.62: filled", "1.38: filled"]}, "nearest_atoms": ["F 1.16 -1.67 0.84", "Sn -1.24 -0.27 0.39", "Sn 0.70 -3.61 -0.14", "Sn 2.55 -0.43 -0.37", "Sn -3.07 2.68 0.04", "S 2.51 -2.60 -1.67", "Sn 0.89 2.79 -0.56", "S 4.27 -1.45 1.22", "S -1.17 -2.38 -1.19", "S 2.51 -4.59 1.32", "S 0.71 0.61 -1.69", "S 0.71 4.66 1.22", "S 2.41 1.64 1.14", "S -1.05 -4.61 1.49", "S -3.07 0.49 -1.33", "S -1.15 3.76 -1.59", "S -2.95 4.92 1.46", "S -4.93 1.65 1.59", "Sn 4.35 -3.60 -0.17", "S -3.21 -1.59 1.71"]}, {"charge": -1, "method": "HSE06", "net_spin_μB": 0, "structure": "One F lies 0.55 Å inwards and 0.54 Å sideways from a site of S, with 2 Sn at 2.21 Å. From it, that site's other neighbours are 1 Sn at 2.85 Å. A site of S is empty, and around it Sn–Sn is 3.32, 3.88 and 3.91 Å, against 3.66 Å in the perfect sheet. The two sites are 3.66 Å apart, in one plane of atoms. The sheet bends by 0.4 Å across the cell.", "Bader_charges_e": ["F -0.81"], "one_electron_levels_in_the_gap_eV": {"HSE06": ["0.22: filled, 91% on S, 9% on Sn", "0.76: filled, 65% on S, 33% on Sn", "1.34: filled, 63% on S, 36% on Sn"], "r²SCAN+rVV10 with spin–orbit coupling": ["0.24 (×2): filled", "0.72 (×2): filled", "1.29 (×2): filled"]}, "charge_correction_eV": 0.57, "nearest_atoms": ["F 1.17 -1.68 0.77", "Sn -2.91 2.61 0.49", "Sn 2.51 -0.41 -0.44", "Sn 0.68 -3.61 -0.20", "Sn -1.28 -0.28 0.33", "S 2.50 -2.59 -1.74", "Sn 0.84 2.82 -0.60", "S 4.25 -1.44 1.15", "S -1.19 -2.41 -1.26", "S 2.49 -4.57 1.27", "S 0.69 0.63 -1.75", "S 2.38 1.65 1.09", "S 0.74 4.69 1.24", "S -1.06 -4.62 1.45", "S -3.13 0.47 -1.28", "S -1.16 3.83 -1.57", "Sn 4.33 -3.59 -0.23", "S -3.20 -1.63 1.72", "S -2.92 5.14 1.65", "S -5.06 1.55 1.78"]}], "lowest_neutral_shapes_of_the_search": [{"method": "r²SCAN+rVV10, roughly, in the small cell", "above_the_lowest_eV": 0.0, "net_spin_μB": 1, "structure": "One F lies 0.53 Å inwards and 0.49 Å sideways from a site of S, with 2 Sn at 2.21 and 2.23 Å. From it, that site's other neighbours are 1 Sn at 2.79 Å. A site of S is empty, and around it Sn–Sn is 3.46, 3.77 and 3.90 Å, against 3.66 Å in the perfect sheet. The two sites are 3.66 Å apart, in one plane of atoms. The sheet bends by 0.2 Å across the cell."}, {"method": "r²SCAN+rVV10, roughly, in the small cell", "above_the_lowest_eV": 0.47, "net_spin_μB": 1, "structure": "One F lies 0.51 Å inwards and 0.49 Å sideways from a site of S, with 2 Sn at 2.19 and 2.28 Å. From it, that site's other neighbours are 1 Sn at 2.70 Å. A site of S is empty, and around it Sn–Sn is 3.74, 3.78 and 4.08 Å, against 3.66 Å in the perfect sheet. The two sites are 3.65 Å apart, in one plane of atoms. The sheet bends by 0.2 Å across the cell."}], "run_times": ["r²SCAN+rVV10 single point in our DFT code (36 atoms): 12 s on 4 vCPUs (AMD EPYC).", "r²SCAN+rVV10 rough relaxations of the search, up to eight in turn, in our DFT code, 13 runs (35 atoms): 73 to 963 s each on 4 vCPUs (AMD EPYC 9755).", "relaxations with a learned potential, and not DFT (35 atoms): 10 s on one shared H100.", "r²SCAN+rVV10 single point in our DFT code, 6 runs (107 to 108 atoms): 35 to 185 s each on 16 vCPUs (AMD EPYC, AMD EPYC 9755).", "r²SCAN+rVV10 relaxation in our DFT code, 7 runs (107 atoms): 239 to 680 s each on 16 vCPUs (AMD EPYC 9755).", "HSE06 single point in our DFT code (108 atoms): 15 s on one H200.", "HSE06 relaxation in our DFT code, 11 runs (107 atoms): 15 to 38 s each on one H100.", "HSE06 search for a lower electronic state in our DFT code, 4 runs (107 atoms): 33 to 57 s each on one H100.", "r²SCAN+rVV10 search for a lower electronic state in our DFT code, 4 runs (107 atoms): 258 to 387 s each on 16 vCPUs (AMD EPYC 9755).", "screened hybrid single point in our DFT code (108 atoms): 28 s on one H200.", "screened hybrid single point with a search for a lower electronic state in our DFT code, 4 runs (107 atoms): 48 to 109 s each on one H100.", "rev-vdW-DF2 single point in our DFT code (108 atoms): 37 s on 16 vCPUs (AMD EPYC).", "rev-vdW-DF2 relaxation with a search for a lower electronic state in our DFT code, 4 runs (107 atoms): 182 to 644 s each on 16 vCPUs (AMD EPYC 9755).", "r²SCAN+rVV10 spin–orbit single point in our DFT code (108 atoms): 14 s on one H200.", "r²SCAN+rVV10 spin–orbit single point with a search for a lower electronic state in our DFT code, 4 runs (107 atoms): 13 to 31 s each on one H100.", "r²SCAN+rVV10 single point in our DFT code (192 atoms): 12 s on one H100.", "r²SCAN+rVV10 relaxation in our DFT code, 4 runs (191 atoms): 22 to 55 s each on one H100."]}